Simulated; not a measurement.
{"formula": "Zr4Fe4Si7", "space_group": "I4/mmm", "property": "surface energy and work function", "of": {"face": "(1 0 0)", "terminations": ["Si, with 2 Zr at 0.61 Å beneath it as cut", "Zr2Si6, with Si at 1.18 Å beneath it as cut"]}, "method": {"name": "r²SCAN on a slab", "program": "dft", "known_error": "In our r²SCAN tests on four faces of Fe and Ni, work functions were 0.25 to 1.0 eV too low, and Fe's mean surface energy matched measurement; other magnets' are untested."}, "notes": ["The slab was started in the crystal's magnetic order, and no other was tried at the face.", "The surface stress is rough: in our test on one face of a metal, it went from 0.8 to 1.9 N/m with the mesh and the thickness.", "The moments are sizes, for each element's outermost atoms, however deep those lie. Each is within a sphere whose radius is about 0.4 of its atom's shortest bond, so a change in that bond at the face changes the value by that alone.", "The cut breaks 15.3 Zr–Si (2.76 to 2.87 Å), 12.2 Fe–Si (2.41 to 2.43 Å), 12.2 Zr–Zr (3.18 to 3.66 Å), 6.1 Zr–Fe (3.07 Å) and 1.5 Si–Si (2.37 Å) bonds per nm², for the two new faces together.", "The slab's two sides differ, so its energy and stress are their means, and any pair of numbers is in the order of the terminations.", "The slab is bare and stoichiometric. A learned potential (PET-OMat) chose its cut and starting positions, from which r²SCAN relaxed it, with its middle held. A reconstruction may have been missed, and no other thickness was tried.", "The remaining notes are on the crystal's structure and ground state.", "r²SCAN can give a metal moments that are too large, or that the real one lacks, and can choose the wrong order."], "structure": {"cell": {"a": 13.122, "c": 4.996}, "sites": [["Zr", "8h", 0.3632, 0.3632, 0], ["Zr", "8i", 0.1973, 0, 0], ["Fe", "16k", 0.1478, 0.6478, 0.25], ["Si", "4e", 0, 0, 0.2489], ["Si", "8h", 0.2103, 0.2103, 0], ["Si", "8i", 0.4098, 0, 0], ["Si", "8j", 0.201, 0.5, 0]], "relaxed_in": "r²SCAN", "starting_structure": "a measured one from the Crystallography Open Database", "slab": {"atoms": 60, "thickness_A": 13.1, "surface_cell": {"a": 5.0, "b": 13.12, "gamma": 90.0}}}, "values": {"mean_surface_energy_J_per_m2": 2.13, "work_function_eV": [4.06, 4.18], "mean_tensile_surface_stress_averaged_over_directions_N_per_m": 1.2, "outer_atoms_move_out_from_slab_middle_A": [{"Si": -0.04}, {"Zr": -0.02, "Si": {"least": -0.11, "greatest": 0.03}}], "moment_within_spheres_of_topmost_atoms_μB": [{"Fe": 2.43}, {"Fe": 1.94}], "their_moment_within_spheres_in_the_crystal_μB": [{"Fe": 1.73}, {"Fe": 1.73}]}, "ground_state": {"method": "r²SCAN", "program": "dft", "energy_above_hull_meV_per_atom": 0, "magnetic_order": "antiferromagnetic"}, "run_times": {"this_property": ["The learned potential PET-OMat, first guess at the structure, which DFT may not use (60 atoms): 14 s on 4 vCPUs (Intel Xeon).", "The learned potential PET-OMat, screening and relaxations of candidate slabs, 6 runs: from 10 s (at most 96 atoms) to 3.1 min (at most 150 atoms, 2 faces) on 16 vCPUs (AMD EPYC), summing to 9.7 min.", "r²SCAN relaxation in a fixed cell (60 atoms, 24 k-points, spin-polarised, cell with vacuum, 6 steps): 22 min on 16 vCPUs (AMD EPYC).", "r²SCAN relaxation in a fixed cell, 2 runs (120 atoms, 16 k-points, spin-polarised, cell with vacuum, 6 steps): 90 min to 2.3 h each on 32 vCPUs (AMD EPYC).", "r²SCAN single point, 3 runs (60 atoms, spin-polarised): from 5.1 min (275 k-points) to 17 min (55 k-points, cell with vacuum) on 16 vCPUs (AMD EPYC), summing to 29 min.", "r²SCAN single point, 3 runs (spin-polarised): from 2.5 min (60 atoms, 264 k-points) to 73 min (120 atoms, 22 k-points, cell with vacuum) on 32 vCPUs (AMD EPYC), summing to 92 min.", "Together these used 188 vCPU-hours.", "These runs were for 3 cuts of its faces together."]}}